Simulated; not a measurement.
{"formula": "Ag2CdSiSe2S2", "space_group": "C2", "property": "point defect", "of": {"defect": "Cd vacancy"}, "method": {"name": "r²SCAN supercell at one k-point, searched from several starting structures in PBEsol, corrected for its size, and set against HSE06's band edges", "program": "VASP 6.6.1, with our DFT code for the band edges and the permittivity, and pydefect 0.10.1 for the correction"}, "notes": ["Charges from +2 to −2 were calculated, in a supercell of 48 atoms whose images lie 10.8 Å apart. There, at one mean-value k-point, away from Γ, VASP relaxed 31 defect structures with PBEsol, and then, with r²SCAN, the best at each charge that the defect held. A relaxation stops, often at its first step in the second functional, once it is predicted to gain under 4 meV more in the first or 8 meV in the second, and that gain is counted. One that runs out of steps may have up to 50 meV left. The size correction (after Kumagai and Oba) uses a static permittivity of 8.7 to 10.2 by axis.", "At a charge of 0 or above, the vacancy's holes can bond the anions around it in many ways. So further starting structures brought those anions together, or moved one towards the empty site. The most promising new structures, if any, were also relaxed in r²SCAN, and count where it finds them clearly lower. A still lower one isn't ruled out.", "The remaining notes are on the crystal's structure and ground state.", "r²SCAN puts Cu's and Ag's filled d levels too high, so such a compound's gap is typically 0.6 to 1.1 eV too narrow, and can close."], "caution": "Some of these results are doubtful; see the notes after them.", "structure": {"cell": {"a": 13.061, "b": 5.675, "c": 5.685, "beta": 115.06}, "sites": [["Ag", "4c", 0.2498, 0, 0.2875], ["Cd", "2a", 0, 0.5184, 0], ["Si", "2b", 0, 0.0255, 0.5], ["Se", "4c", 0.1207, 0.7959, 0.8344], ["S", "4c", 0.1065, 0.2337, 0.3819]], "relaxed_in": "r²SCAN", "starting_structure": "a calculated one from the Open Quantum Materials Database"}, "values": {"host_band_gap_eV": 1.72, "stable_charges": [0, -2], "transition_levels": [{"charges": "0/-2", "above_valence_band_eV": 0.52, "below_conduction_band_eV": 1.19}], "formation_energy_with_fermi_level_at_valence_band_top_eV": {"+2": 1.67, "+1": 1.61, "0": 1.49, "-1": 2.13, "-2": 2.53}, "formation_energy_with_fermi_level_in_mid_gap_eV": 0.81, "growth_for_these_energies": {"favours_the_defect": "most", "chemical_potentials_from_elements_at_0_K_eV": {"Cd": -1.5}, "in_equilibrium_with": ["the phases into which the crystal would decompose, in its place", "solid CdSe from the Materials Project", "solid SiS₂ from the Materials Project", "solid Ag₈SiSe₆ from Alexandria", "solid Ag₂CdSiS₄ (structure by analogy)", "solid AgSe₂ (structure by analogy)"]}, "opposite_growth": {"chemical_potentials_from_elements_at_0_K_eV": {"Cd": -1.08}, "in_equilibrium_with": ["the phases into which the crystal would decompose, in its place", "elemental Ag", "solid CdSe from the Materials Project", "solid SiS₂ from the Materials Project", "solid Ag₈SiSe₆ from Alexandria", "solid Ag₂CdSiS₄ (structure by analogy)"], "adds_to_formation_energy_eV": 0.43}, "capture_of_a_carrier": {"charge_before": 0, "captures": "electron", "zero_phonon_line_eV": 1.07, "relaxation_energy_eV": 1.67, "mean_phonon_energy_meV": 19, "huang_rhys_factor": 86.4, "classical_barrier_to_nonradiative_capture_eV": 0.05, "emission_peak_if_radiative_eV": null, "emission_width_at_300_K_eV": null}}, "ground_state": {"method": "r²SCAN", "program": "our DFT code", "energy_above_hull_meV_per_atom": 33, "magnetic_order": "none"}, "notes_on_the_results": {"notes": ["Aligned by the mean electrostatic potential, HSE06's valence-band top lies 0.44 eV below r²SCAN's, and its conduction-band bottom 0.20 eV above r²SCAN's, whose gap is 1.08 eV with the supercell's settings. Unless it is said below, a deep level stays put while those edges move, so its depth changes by that edge's shift.", "The level (0/−2) takes more than one electron at once (negative U), and there the charge −1 lies 0.12 eV higher. No positive state was found to be stable in the gap (though the crossing (+1/0) lies only 0.13 eV inside the valence band).", "At a charge of −2, its 2 nearest S (at first 2.59 Å away) move about 0.1 Å inwards, and its 2 nearest Se (at first 2.67 Å away) move about 0.2 Å inwards. At a charge of 0, one Se atom nearby moves 1.0 Å towards the site, and then has 1 Si at 2.41 Å, 1 Se at 2.43 Å and 1 Ag at 2.70 Å, while one other Se atom moves 1.0 Å towards the site.", "At a charge of +2 it or the atoms near it can rearrange, but the best such structure that was found misses being stable by 0.18 eV where it comes nearest: one Se atom nearby moves 3.4 Å, into the empty site, and then has 2 S at 2.25 to 2.66 Å and 1 Se at 2.56 Å.", "These energies put the crystal 33 meV per atom above its competing phases of other formulas, so it is taken as level with them, which narrows the chemical potentials' range or fixes them.", "At a charge of 0 the defect can capture an electron from the conduction-band bottom, which frees 1.07 eV. The atoms then move, by 17.1 amu^½ Å in mass-weighted distance, and give 1.67 eV to phonons, which is more than that, so it gives off no light. Of that relaxation, 0.07 eV is the correction for the cell's size, mostly for the ions' polarisation beyond it. The motion and its forces are only those within the cell. By the forces that set off that motion, the phonons' mean energy is 19 meV, and so the Huang–Rhys factor is 86. The two states' parabolas cross 0.05 eV up, which is the classical barrier to capture without light. Any error in HSE06's gap passes into these energies. This capture is at the level (0/−1), 0.64 eV above the valence-band top and 1.07 eV below the conduction-band bottom. That isn't among the levels above, since the state at a charge of −1 misses being stable by 0.12 eV where it comes nearest. In that state, with one unpaired electron and 40% of the atoms' spin on three Se, three Ag and one S, its 2 nearest S (at first 2.59 Å away) move about 0.15 Å inwards, and its 2 nearest Se (at first 2.67 Å away) move about 0.2 Å inwards. Stiff modes rule the phonons' mean energy, so the Huang–Rhys factor is a lower bound. In our tests in GaN, this method's emission peaks were 0.15 to 0.9 eV too low.", "With the Fermi level less than 0.45 eV below the conduction-band bottom its energy is below zero, so it would form until it had pushed the Fermi level back.", "At a charge of +1, where it isn't stable, the last carriers may be the band's own, which only so small a cell holds near the defect. Only the nearest neighbours are listed, so longer bonds may be left out."], "on_the_method": {"known_error": "This sort of defect wasn't checked systematically, but donors' levels deeper than 0.1 eV were 0.4 eV from measured ones on average, and anion vacancies' 0.6 eV; formation energies were 0.5 eV off for Schottky and Frenkel pairs, nearly all in halides, and a like calculation of neutral oxygen vacancies was 0.8 eV off."}}, "run_times": {"this_property": ["Our DFT code, r²SCAN single point (8 atoms, 48 k-points): 9 s on 4 vCPUs (Intel Xeon 6975P-C).", "Our DFT code, HSE06 single point with band energies (8 atoms, 75 k-points, bands at 2 k-points): 75 s on 16 vCPUs (AMD EPYC).", "Our DFT code, r²SCAN single point with band energies (8 atoms, 5×5×5 k-mesh, bands at 4 k-points): 21 s on 4 vCPUs (AMD EPYC).", "Our DFT code, r²SCAN DFPT Γ-point phonons, permittivity and Born charges with their ground state (8 atoms, 128 k-points, further k-points of its own for the field's response): 4.7 min on 16 vCPUs (Intel Xeon).", "pydefect, finite-size charge corrections, 30 runs: 2 to 3 s each on 4 vCPUs (AMD EPYC), summing to 80 s.", "Its runs, timed or not, include those on the perfect crystal, and any on an element, but not those behind its hull of competing phases."]}}